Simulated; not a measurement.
{"formula": "Bi2MgO4", "space_group": "C2/m", "property": "point defect", "of": {"defect": "interstitial Mg"}, "method": {"name": "HSE06 supercell at one k-point, with the atoms held where r²SCAN left them after a search in PBEsol, and corrected for its size", "program": "VASP 6.6.1, with our DFT code for the band gap and the permittivities, and pydefect 0.10.1 for the correction"}, "notes": ["Charges from +2 to 0 were calculated, in a supercell of 56 atoms whose images lie 9.5 Å apart. There, at one mean-value k-point, away from Γ, VASP relaxed five defect structures with PBEsol, and then, with r²SCAN, the best at each charge that the defect held. A relaxation stops, often at its first step in the second functional, once it is predicted to gain under 4 meV more in the first or 8 meV in the second, and that gain is counted. One that runs out of steps may have up to 50 meV left. The size correction (after Kumagai and Oba) uses a static permittivity of 8 to 42 by axis.", "Only its likeliest places were calculated, so a lower one may have been missed. Only the nearest neighbours are listed, so longer bonds may be left out.", "In such a compound of Bi, HSE06's gap may be too wide as well as too narrow, and the levels' depths err with it."], "caution": "Some of these results are doubtful; see the notes after them.", "values": {"host_band_gap_eV": 3.23, "stable_charges": [2, 1, 0], "further_charges_may_be_stable": true, "transition_levels": [{"charges": "+2/+1", "above_valence_band_eV": 2.82, "below_conduction_band_eV": 0.41}, {"charges": "+1/0", "above_valence_band_eV": 3.18, "below_conduction_band_eV": 0.05}]}, "structure": {"cell": {"a": 10.306, "b": 3.365, "c": 6.701, "beta": 115.17}, "sites": [["Bi", "4i", 0.2051, 0, 0.2265], ["Mg", "2c", 0, 0, 0.5], ["O", "4i", 0.1679, 0, 0.8056], ["O", "4i", 0.3779, 0, 0.5502]], "relaxed_in": "r²SCAN", "starting_structure": "a calculated one from the Materials Project"}, "ground_state": {"method": "r²SCAN", "program": "our DFT code", "energy_above_hull_meV_per_atom": 49, "magnetic_order": "none"}, "notes_on_the_results": {"notes": ["VASP then ran HSE06 on three of the defect's structures and on the perfect cell, with the atoms held. Those are the states that were stable in r²SCAN or might become so, and the hybrid hasn't tested any other charge. The valence-band top is the perfect cell's highest level, moved by r²SCAN's step from its k-point to the true top, and the gap of 3.2 eV is HSE06's by our DFT code. These values leave out spin–orbit coupling, which narrows the ground state's gap by 0.08 eV.", "As the Fermi level rises through the gap, the defect's charge goes from +2 to +1, then 0. (+2/+1) lies 2.82 eV above the valence-band top and 0.41 eV below the conduction-band bottom. (+1/0) lies 3.18 eV above the valence-band top and 0.05 eV below the conduction-band bottom. No negative state was found to be stable in the gap.", "Counting from the valence-band top, the study from r²SCAN's energies, in the same gap, has (+2/+1) at 2.70 eV; (+1/0) at 3.09 eV.", "At a charge of +2, it has 3 O at 1.91 to 2.00 Å. At a charge of +1, with one unpaired electron and 57% of the atoms' spin on one Mg, four Bi and two O, it has 3 O at 1.96 Å. At a charge of 0, it has 3 O at 1.98 Å.", "No run was made at a negative charge, since the search stops where PBEsol shows no level of the defect's own for more electrons, so such a state isn't ruled out.", "The remaining notes are on the crystal's structure and ground state.", "The crystal's relaxation began in space group C2/m with 14 atoms in the primitive cell, and ended within 0.03 Å of a smaller cell in that group.", "Another structure of this formula, one built by analogy with a form of MgSb₂O₄, in space group P4_2/mbc, lies 39 meV per atom below the crystal.", "Without spin–orbit coupling, a wide gap in r²SCAN of an oxide of Bi is typically within about 10% of the measured edge of absorption."], "on_the_method": {"known_error": "This sort of defect wasn't checked systematically, but donors' levels deeper than 0.1 eV were 0.3 eV from measured ones on average, and anion vacancies' 0.5 eV."}}, "run_times": {"this_property": ["Our DFT code, r²SCAN single point, 2 runs (7 atoms): 7 s (108 k-points) and 19 s (450 k-points) on 4 vCPUs.", "Our DFT code, HSE06 single point with band energies (7 atoms, 108 k-points, bands at 3 k-points): 45 s on 16 vCPUs (Intel Xeon).", "Our DFT code, r²SCAN single point with band energies (7 atoms, 225 k-points, bands at 4 k-points): 9 s on 4 vCPUs (Intel Xeon Platinum 8488C).", "Our DFT code, r²SCAN DFPT Γ-point phonons, permittivity and Born charges with their ground state (7 atoms, 108 k-points, further k-points of its own for the field's response): 13 s on 16 vCPUs (AMD EPYC).", "pydefect, finite-size charge corrections, 8 runs: 2 to 3 s each on 4 vCPUs (AMD EPYC), summing to 19 s.", "Its runs, timed or not, include those on the perfect crystal, and the semilocal search for the defect's structures."]}}